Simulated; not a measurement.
{"step": "SiI4* → SiI3* + I*", "face": "δ-Ni₂Si(100)", "about": "Part of a network of reactions for the thermal atomic layer deposition of Ni2Si on itself. The slab was cut from the crystal at rev-vdW-DF2's lattice (a = 5.016, b = 3.715, c = 7.040 Å), and is 6.9 Å thick, with its lowest 44% of atoms held and Ni outermost. In rev-vdW-DF2 it had the lowest surface energy, by only 1 to 3%, of 57 endings of 9 low-index faces that aren't polar, each in its smallest cell, at chemical potentials midway between those of the film's equilibria with its two neighbouring solids. In rev-vdW-DF2's tests of this slab with Cl, CO and an adatom, a finer k-mesh than the energies' moved an energy of adsorption by up to 0.007 eV (0.5%), a wider cell (where the site was the same) by 0.009 eV (0.7%), and more held layers by 0.07 eV (5.0%), where the percentages are of those energies' mean size. The film is taken to be this form of the crystal, though it may grow in another, or be amorphous.", "method": "Plane-wave PAW DFT in our DFT code. rev-vdW-DF2 made the structures and vibrations, from starts that learned potentials proposed, and r²SCAN+rVV10, optB88-vdW and RPBE are single points on those structures. optB88-vdW is close kin to rev-vdW-DF2, so their agreement shows little, and RPBE has no dispersion, so it binds large fragments too weakly. A star marks what is adsorbed. Each fragment is alone in its cell on a clean face, where a film that grows is crowded and rough. Energies are electronic, with no zero-point energy unless they say so. The slab is Ni48Si24, with its lowest 32 atoms held, in a cell of 1.05 nm² by 25 Å, with a dipole correction. Its k-mesh is 2×2 shifted for structures and 3×3 for energies, which are extrapolated from a Gaussian smearing of 0.2 eV. Each energy had a search for lower electronic states. rev-vdW-DF2's also tested for a magnet, and the other methods have spin only where it found one. Wavenumbers are with the slab held still, so by the reduced mass the stretch of a bond to one of its atoms is too low, by up to about half where that atom is much the lighter. Reactants and products are each at their lowest found, and apart, from runs that aren't among those timed here. For a metal complex that any cycle doses, a whole silane, H2, O2, O3 and N2O, that is only among the forms in which it lands from the gas. Free molecules and solids were relaxed in rev-vdW-DF2 too, in cells and meshes of their own, and each method has one cutoff for them and the slab. Atoms count as bonded within 1.22 times the sum of their covalent radii plus 0.1 Å, and hollows of different stacking aren't told apart.", "search": "The learned potential PET-MAD began 18 scans and 40 guesses with the bonds half made, and refined the lowest, which it also tried at 24 other places. Another learned potential climbed from 32 copies of the lowest tops. DFT tried 3 of the lowest paths, and a lower one may exist. Moves between sites and conformers are taken to be faster than the step. One calculator jumped between all these structures, which is the likely cause of any warning on its trajectory's energy.", "known_errors": ["Against 15 barriers of small molecules on Ru, Rh, Ir and NiAl, derived from measurements (three are those of functionals that match molecular beams, one of them RPBE), the mean absolute error was 0.41 eV (46% of the mean size) in rev-vdW-DF2, 0.50 (55%) in r²SCAN+rVV10, 0.35 (39%) in optB88-vdW and 0.16 (18%) in RPBE. On average rev-vdW-DF2 put the 7 from the gas 0.56 eV (77%) too low, the 5 splittings on the surface 0.29 eV (31%) too low and the 3 recombinations 0.28 eV (22%) too high. In rev-vdW-DF2, 29 differences between them of over 0.2 eV (0.87 on average) were 58% off, and 86% had the right sign. So rev-vdW-DF2 missed our pass mark (0.2 eV and 25%, with differences under 50% off and 85% right in sign). RPBE met it. Trends between faces are barely tested. No measured case had a halogen, a precursor or a large ligand, or was on Mo or a silicide.", "A random 162 steps were searched again on PET-MAD alone, about three times as hard and from another seed. In rev-vdW-DF2 its top was over 0.1 eV lower (about 14% of a typical barrier) in 24, and that much higher in 11. Only 10 of the lower ones were converged saddles that lead to the products, and those were at most 0.5 eV lower.", "As a test of the program alone, VASP made r²SCAN+rVV10 single points on the same structures for 1099 steps of smaller fragments without spin. Its barriers differed from our DFT code's by a mean 0.004 eV (0.6% of their mean size), and by at most 0.03."], "outcome": "The top is a saddle that was converged on DFT's forces, with a negative curvature along its mode. DFT relaxations from its two sides gave the structures before and after it. Those could stop at 0.05 eV/Å, so either may be a shelf and no true minimum. The saddle's mode hardly changes the reacting Si–I distance, so it's mainly another motion, such as a turn, a slide or an approach to the slab.", "top_above_the_reactants_eV": {"rev-vdW-DF2": 0.01, "r²SCAN+rVV10": 0.04, "optB88-vdW": 0.01, "RPBE": 0.02, "range": "0.03 eV, of values near zero (0.03 eV without RPBE)"}, "top_above_the_free_molecule_eV": {"rev-vdW-DF2": -1.99, "r²SCAN+rVV10": -2.11, "optB88-vdW": -2.04, "RPBE": -0.61, "range": "1.50 eV, 89% of their mean size (0.12 eV without RPBE)", "signs": "agree"}, "reaction_energy_eV": {"rev-vdW-DF2": -2.16, "r²SCAN+rVV10": -2.34, "optB88-vdW": -1.99, "RPBE": -1.89, "range": "0.45 eV, 21% of their mean size (0.35 eV without RPBE)", "signs": "agree"}, "rates": {"about": "By transition-state theory, at kT/h over the highest in free energy of the top and the two sides, with no tunnelling, diffusion or count of equivalent paths. Where two fragments meet, a constant is per site, and is to be multiplied by both coverages. The adsorbate's atoms vibrate harmonically on a rigid slab, with imaginary modes and those under 50 cm⁻¹ raised to that, which understates the entropy of what is loosely bound.", "°C": [200, 300, 400], "forward": {"rev-vdW-DF2_zero_point_change_to_the_top_eV": -0.01, "rev-vdW-DF2_prefactor_over_the_top_at_300_°C_per_s": "1.9e+12", "log10_rate_constant_per_s": {"rev-vdW-DF2": [12.3, 12.3, 12.3], "r²SCAN+rVV10": [11.9, 12.0, 12.0], "optB88-vdW": [12.3, 12.3, 12.3], "RPBE": [12.1, 12.2, 12.2], "range": [0.4, 0.3, 0.3], "range_without_RPBE": [0.4, 0.3, 0.3]}}, "backward": {"rev-vdW-DF2_zero_point_change_to_the_top_eV": 0.0, "rev-vdW-DF2_prefactor_over_the_top_at_300_°C_per_s": "2.8e+12", "log10_rate_constant_per_s": {"rev-vdW-DF2": [-10.6, -6.6, -3.8], "r²SCAN+rVV10": [-12.9, -8.5, -5.3], "optB88-vdW": [-8.8, -5.1, -2.5], "RPBE": [-7.9, -4.3, -1.8], "range": [5.0, 4.2, 3.5], "range_without_RPBE": [4.1, 3.4, 2.8]}}, "from_the_gas": {"about": "Of an ideal gas that is trapped at every collision, and then either leaves or takes this step, on 15 sites a nm².", "collisions_per_site_and_s_at_10_Pa": [3500.0, 3200.0, 2900.0], "log10_chance_per_collision": {"rev-vdW-DF2": [0.0, 0.0, 0.0], "r²SCAN+rVV10": [0.0, 0.0, 0.0], "optB88-vdW": [0.0, 0.0, 0.0], "RPBE": [0.0, -0.2, -0.6], "range": [0.0, 0.2, 0.6], "range_without_RPBE": [0.0, 0.0, 0.0]}}}, "in_rev-vdW-DF2": {"apart": {"SiI4*": "I to 1 Ni (×2)", "I*": "I to 2 Ni", "SiI3*": "I to 1 Ni; Si to 2 Ni; I to 2 Ni"}, "along_the_path": {"before": {"eV_against_the_top_on_the_structures_mesh": 0.0, "parting_Si2–I3_Å": 2.57, "bonded": "I to 1 Ni (×2)"}, "top": {"eV_against_the_top_on_the_structures_mesh": 0.0, "parting_Si2–I3_Å": 2.59, "bonded": "I to 1 Ni (×2)"}, "after": {"eV_against_the_top_on_the_structures_mesh": -1.47, "parting_Si2–I3_Å": 3.42, "bonded": "I to 2 Ni (×2); Si to 1 Ni and 1 Si; I to 1 Ni"}}, "at_the_top": {"bonds_to_the_slab_Å": {"I3–Ni(s)": [2.5], "I4–Ni(s)": [2.5]}, "own_bonds_Å": {"I1–Si2": 2.54, "Si2–I3": 2.59, "Si2–I4": 2.57, "Si2–I5": 2.49}, "bader_charge_e": -0.04, "bader_charges_e": {"I1": -0.27, "Si2": 1.08, "I3": -0.23, "I4": -0.24, "I5": -0.38}, "work_function_eV": {"clean": 4.95, "with_it": 4.61}, "d_band_centre_of_the_bonded_atoms_when_clean_eV": -1.33, "largest_move_of_a_slab_atom_Å": 0.12, "wavenumbers_cm-1": "7 19 21 33 34 42 60 66 67 102 110 113 294 307 364", "structure_Å": "I1 0.00 0.00 2.17; Si2 1.30 1.82 3.37; I3 0.54 4.17 2.57; I4 3.73 1.65 2.55; I5 1.27 1.79 5.85; Ni(s) 0.79 4.21 0.08; Ni(s) 3.48 1.70 0.06"}}, "notes": ["SiI4* is taken as it lands from the gas, with no full bond from its Si to the slab. A form with one may be much lower, and may be the one in which it lands on another face."], "doubts": ["Some of these results are doubtful; see the notes after them."], "notes_on_the_results": {"doubts": ["On a rigid slab the saddle has no imaginary mode, so its lowest one is left out of the rates.", "On PET-MAD the molecule broke as it landed in 31 of 112 tries, so it probably also has a faster way to split than this one."]}, "run_times": ["a search for a fragment's poses with the learned potential PET-MAD (77 atoms): 672 s on 16 vCPUs (AMD EPYC).", "a search for a step's saddles with the learned potential PET-MAD (77 atoms): 1,058 s on 16 vCPUs (AMD EPYC).", "rev-vdW-DF2 search for a saddle and its ends in our DFT code, with the learned potential PET-MAD choosing the steps, 2 runs (77 atoms): 697 to 772 s each on 16 vCPUs (AMD EPYC, Intel Xeon).", "rev-vdW-DF2 relaxation of a slab in our DFT code (72 atoms): 23 s on 16 vCPUs (AMD EPYC).", "rev-vdW-DF2 single point on a slab in our DFT code, with a search for lower electronic states, 3 runs (72 to 77 atoms): 17 to 431 s each on 16 vCPUs (AMD EPYC, Intel Xeon).", "r²SCAN+rVV10 single point on a slab in our DFT code, with a search for lower electronic states, 2 runs (72 to 77 atoms): 100 to 240 s each on 16 vCPUs (AMD EPYC).", "optB88-vdW single point on a slab in our DFT code, with a search for lower electronic states, 2 runs (72 to 77 atoms): 37 to 41 s each on 16 vCPUs (AMD EPYC).", "RPBE single point on a slab in our DFT code, with a search for lower electronic states, 2 runs (72 to 77 atoms): 30 to 39 s each on 16 vCPUs (AMD EPYC).", "searches for saddles and their ends with a learned potential, and not DFT (77 atoms): 17 s on one shared H100.", "rev-vdW-DF2 force constants of an adsorbate by finite differences in our DFT code (77 atoms): 1,071 s on 16 vCPUs (Intel Xeon)."]}